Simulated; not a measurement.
{"formula": "PdTcI6", "space_group": "C2/m", "property": "refractive index and optical absorption", "method": {"name": "r²SCAN+rVV10 by independent particles, moved to HSE06's gap, without excitons, local fields, phonons or spin–orbit coupling", "program": "dft", "known_error": "We have no test on magnets, and in our tests on 54 other crystals with direct gaps over 1.2 eV, it missed the refractive index measured below the gap by 3% on average."}, "notes": ["In a magnet one shift for all transitions is crude, and those within an ion's own shell, which colour many such crystals, are missing. Local fields would lower the index and the absorption most for light polarised perpendicular to its chains. If p, d or f levels of I form a band edge, spin–orbit coupling mixes them, which can brighten a weak or forbidden transition, though not one that parity forbids, and can shrink the spread between polarisations.", "Spin–orbit coupling, which is left out, may change the gap and this spectrum.", "The onsets share the error of HSE06's gap. In our one test on a magnet of a 4d or 5d metal HSE06's gap was about 2 eV wider than the measured one, and in 44 magnetic insulators of 3d metals it missed by 0.7 eV on average.", "The remaining notes are on the crystal's structure and ground state.", "A non-collinear magnetic order, of which none was calculated, may be lower.", "Without a U, the gap in r²SCAN+rVV10 of a compound with moments on an open d shell can be several times too narrow.", "r²SCAN+rVV10 can choose the wrong magnetic order, or give one to a crystal that really has none."], "structure": {"cell": {"a": 7.191, "b": 11.561, "c": 7.241, "beta": 114.75}, "sites": [["Pd", "2a", 0, 0, 0], ["Tc", "2d", 0, 0.5, 0.5], ["I", "4i", 0.2791, 0, 0.7229], ["I", "8j", 0.2371, 0.1615, 0.2423]], "relaxed_in": "r²SCAN+rVV10", "starting_structure": "a calculated one from the Alexandria database"}, "values": {"refractive_index_at_long_wavelengths": 3.14, "electronic_permittivity": 9.84, "refractive_index_at_589_nm": 3.18, "refractive_index_at_589_nm_by_polarisation": {"nearly perpendicular to the ab plane": 2.98, "along a": 3.11, "at 8° from b": 3.45}, "birefringence_at_long_wavelengths": 0.103, "birefringence_at_589_nm": 0.473, "abbe_number": null, "onset_of_direct_absorption_at_1_per_μm_eV": 1.18, "onset_above_band_gap_eV": 0.2, "onset_of_direct_absorption_at_10_per_μm_eV": 1.46, "direct_absorption_at_589_nm_per_μm": 29, "efficiency_of_an_ideal_solar_cell_0.5_μm_thick_by_direct_absorption_percent": 26.2}, "ground_state": {"method": "r²SCAN+rVV10", "program": "dft", "energy_above_hull_meV_per_atom": 37, "magnetic_order": "antiferromagnetic"}, "notes_on_the_results": {"notes": ["Every transition is moved up by 0.54 eV, which makes the least direct gap 1.07 eV, as in HSE06. The band gap in HSE06 is 0.98 eV, and without phonons nothing is absorbed between the two.", "The transition across r²SCAN+rVV10's least direct gap is weak: its Kane energy 2|p|²/m is 0.02 eV, as a mean over polarisations. The first transition at that point whose mean Kane energy is 1 eV or more lies 1.77 eV higher.", "Some polarisation reaches 1 per μm at 1.11 eV, and at 1.38 eV all of them do, a spread of 0.28 eV. The first polarisation lies at 14° from a and the last nearly perpendicular to the ac plane, 85° apart.", "Up to 8 eV, the mean ε₂, smoothed by 0.1 eV, has peaks of 10 at 1.8 eV, 9.9 at 2.7 eV and 9.1 at 3.3 eV.", "Light of 589 nm lies above the direct gap, so the index there is the real part of a complex one, which we haven't tested and which can change fast with the wavelength. The mean index doesn't rise from 656 nm to 486, where it is 3.31 and 3.10, so it has no Abbe number.", "Sunlight (AM1.5G) offers 49.4 mA/cm² above the band gap of 0.98 eV, of which a film 500 nm thick on a mirror, with no reflection at its front, absorbs 41.5 by direct transitions. With only the radiative loss of a perfect absorber with that gap, a film's efficiency would be 26.2%."]}, "run_times": {"this_property": ["HSE06 single point with band energies, 2 runs (16 atoms, 18 k-points, bands at 11 k-points, spin-polarised): 92 s to 2.6 min each on 32 vCPUs (Intel Xeon).", "PBEsol+U single point, 6 runs (16 atoms, 6 k-points, spin-polarised): 10 to 17 s each on 4 vCPUs (Intel Xeon), summing to 91 s.", "PBEsol+U search for the lowest filling of the orbitals (16 atoms, 6 k-points, spin-polarised, light settings): 15 s on 4 vCPUs (Intel Xeon).", "r²SCAN+rVV10 single point with independent-particle optics (16 atoms, 90 k-points, 249 bands, k·p interpolation between the k-points, spin-polarised): 7.5 min on 16 vCPUs (Intel Xeon).", "r²SCAN+rVV10 single point with independent-particle optics (16 atoms, 90 k-points, 1 k-point for the optics, 47 empty bands, spin-polarised): 69 s on 16 vCPUs (AMD EPYC).", "Together these used 4.6 vCPU-hours."]}}